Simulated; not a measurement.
{"formula": "CeCoSi", "space_group": "P4/nmm", "property": "magnetic moments under pressure", "method": {"name": "r²SCAN, from cells of slightly less and more volume with the shape and atoms relaxed, at 0 K", "program": "dft", "known_error": "In our tests of r²SCAN on three strongly magnetic metals, the net moment's fall with pressure was within 12% of the measured one in two of them, but three times too small in YFe₂, and in 29 crystals whose d ln m/d ln V was 1 or more, another meta-GGA found no magnetic order in half, and typically differed by a factor of two in the rest."}, "notes": ["The remaining notes are on the crystal's structure and ground state.", "r²SCAN leaves the 4f electron of trivalent Ce at the Fermi level, which can make an insulator a metal. A partly filled 4f shell has several states in r²SCAN, and a calculation can end in one that is up to 0.1 eV per atom above the lowest.", "r²SCAN can give a metal moments that are too large, or that the real one lacks, and can choose the wrong order."], "caution": "The crystal's structure or ground state is in some doubt; see the notes after the results.", "structure": {"origin_choice": 2, "cell": {"a": 4.039, "c": 6.827}, "sites": [["Ce", "2c", 0.25, 0.25, 0.3171], ["Co", "2a", 0.75, 0.25, 0], ["Si", "2c", 0.25, 0.25, 0.831]], "relaxed_in": "r²SCAN", "starting_structure": "a calculated one from the Materials Project"}, "values": {"log_moment_slope_with_log_volume": 0.86, "hydrostatic_bulk_modulus_GPa": 71.2}, "ground_state": {"method": "r²SCAN", "program": "dft", "energy_above_hull_meV_per_atom": 0, "magnetic_order": "ferrimagnetic"}, "notes_on_the_results": {"notes": ["With 2% less and more volume (steps of 0.02 in ln V), and the shape and atoms relaxed, in the same magnetic order, the pressure changes by +1.52 and −1.32 GPa, which is a bulk modulus of 71.2 GPa. Each 1% of volume changes a by 0.26% and c by 0.48%.", "The integral of the spin density's size, which is 0.72 μB per atom, changes by −1.87% when squeezed and by +1.59% when stretched, so d ln m/d ln V is 0.86. The net moment changes by +0.012 and −0.017 μB per formula unit.", "The remaining notes are on the crystal's structure and ground state.", "Learned potentials relaxed some other structures of this formula and put them higher, and DFT didn't calculate them, so one may still be lower."]}, "run_times": {"this_property": ["r²SCAN relaxation in a fixed cell, 5 runs (6 atoms, 720 k-points, spin-polarised): from 56 s (4 steps) to 2.2 min (3 steps) on 16 vCPUs (AMD EPYC), summing to 6.7 min."]}}